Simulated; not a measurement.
{"material": "amorphous Sc₂O₃ on SiGe₃", "family": "amorphous insulators on silicon, germanium and other cubic channels", "design": {"channel": "SiGe3", "host": "Sc", "guest": null, "share": 0.5, "nitrogen": 0}, "what": "one periodic stack of amorphous Sc₂O₃ and SiGe₃(001), with two interfaces", "formula": "Sc50Ge64O91Si24", "method": "A stack is periodic, with two abrupt interfaces on SiGe₃(001), and has no native oxide, interlayer, hydrogen or fixed charge. The insulator has just enough extra anions to take the electrons of the faces' cut bonds. The channel is an unstrained, ordered cell of eight atoms, and not a random alloy. The insulator was melted and quenched between the faces by the learned potential PET-MAD, with every mass set to 25 u, under restraints that keep the channel whole, its back bonds free of anions, the anions apart and the film unpolarised. Then r²SCAN relaxed it for up to about eight steps at one k-point, with the channel's inner planes held, and lined up the two sides by the potentials at their atoms. The insulator's edges are medians over 6 cells of the glass alone, which PET-MAD quenched and r²SCAN relaxed. They are from PBE0 with 1/ε∞ of exact exchange, in one snapshot of PET-MAD's zero-point and 300 K vibrations. The channel's edges are HSE06's at r²SCAN's lattice, with the valence edge raised as spin–orbit coupling raises r²SCAN's. The code is our DFT code, but for the channel's lattice and spin–orbit shift and the glass's ε∞, which are VASP's.", "check_against_measurements": {"summary": "This method failed its check, against internal photoemission from one group on 12 channels and photoemission from seven groups on silicon. Between channels, a change in the insulator's conduction edge over the channel's valence edge was 0.68 eV off (root mean square), where 0.5 was allowed and predicting no change gives 0.70. A change of insulator was 0.69 eV off for electrons, against 0.64, and 0.87 for holes, against 0.92. Without silica, both were about twice as far off as predicting no change. Against internal photoemission, the conduction edges of insulators other than silica lay 0.5 eV too low on silicon, on average, and 0.5 eV too high on germanium. Barriers for holes were 0.7 eV too high on average, and Al₂O₃'s and HfO₂'s on silicon 0.9 to 2.3 eV too high. Nine of the alloy channels weren't compared, SiGe among them. The channel's gap, which the barrier for electrons subtracts, is unchecked, as are the density, the permittivity and the bonds.", "properties": {}}, "caveats": ["The potential feels no long-range field, and it sets where the ions near the interface end up, and so the interface's dipole. Melting eight pairs again in r²SCAN moved their mean barriers by up to 0.7 eV, and the standard errors leave that out.", "A stack has a gap if r²SCAN gives it over 0.3 eV at its one k-point. The others are averaged in, and the mean is unsound if they are the majority.", "By our own rule, a cell is partly crystallised if its cations' strongest Bragg peak is over half a perfect crystal's. Glassy ones have 0.15 to 0.4 of it, and some lie between.", "The hybrid's gaps of these glasses can miss those of real films by about 2 eV either way. Silica's is 9.9 eV against a measured 8.9 (Afanas'ev and Stesmans, 2000)."], "this_stack": {"electron_barrier_ev": 1.35, "hole_barrier_ev": 3.609, "r2scan_gap_at_one_k_point_ev": 0.952}, "mean_of_all_stacks": {"electron_barrier_ev": 2.177, "hole_barrier_ev": 2.783, "percent_with_a_gap": 90.0}, "partly_crystallised": false, "strongest_bragg_peak_of_the_cations": 0.307, "mean_atom_of_the_channel_faces": {"bonds_to_insulator_anions": 2.062, "bonds_to_insulator_cations": 0.062, "bonds_along_the_face": 0.0, "share_with_under_four_bonds": 0.062}, "largest_force_left_ev_angstrom": 0.073, "quench_ps": 13.8, "structure_from_learned_potential": {"lattice_angstrom": [[11.229, 0.0, 0.0], [0.0, 11.229, 0.0], [0.0, 0.0, 31.335]], "sites_fractional": [["Ge", 0.0152, 0.0122, 0.443], ["Ge", 0.224, 0.2262, 0.4536], ["Ge", 0.0193, 0.5163, 0.448], ["Ge", 0.2295, 0.7287, 0.4454], ["Ge", 0.5216, 0.0123, 0.4479], ["Ge", 0.7302, 0.2341, 0.4524], ["Ge", 0.5169, 0.5128, 0.4514], ["Ge", 0.7284, 0.7344, 0.4521], ["Ge", 0.37, 0.1212, 0.4066], ["Ge", 0.3732, 0.615, 0.4038], ["Ge", 0.8691, 0.1268, 0.4036], ["Ge", 0.8701, 0.6232, 0.4055], ["Si", 0.1289, 0.373, 0.4049], ["Si", 0.1285, 0.8742, 0.4006], ["Si", 0.6274, 0.3758, 0.4055], ["Si", 0.6302, 0.8748, 0.4032], ["Si", 0.2513, 0.9993, 0.359], ["Si", 0.2486, 0.4946, 0.3593], ["Si", 0.7496, 0.9986, 0.3591], ["Si", 0.7485, 0.4976, 0.3603], ["Ge", 0.9996, 0.2526, 0.3601], ["Ge", 0.997, 0.7494, 0.3596], ["Ge", 0.4984, 0.251, 0.3615], ["Ge", 0.4994, 0.7496, 0.3605], ["Ge", 0.1264, 0.1236, 0.3136], ["Ge", 0.3736, 0.3764, 0.3136], ["Ge", 0.1264, 0.6236, 0.3136], ["Ge", 0.3736, 0.8764, 0.3136], ["Ge", 0.6264, 0.1236, 0.3136], ["Ge", 0.8736, 0.3764, 0.3136], ["Ge", 0.6264, 0.6236, 0.3136], ["Ge", 0.8736, 0.8764, 0.3136], ["Ge", 0.0014, 0.9986, 0.2678], ["Ge", 0.2486, 0.2514, 0.2678], ["Ge", 0.0014, 0.4986, 0.2678], ["Ge", 0.2486, 0.7514, 0.2678], ["Ge", 0.5014, 0.9986, 0.2678], ["Ge", 0.7486, 0.2514, 0.2678], ["Ge", 0.5014, 0.4986, 0.2678], ["Ge", 0.7486, 0.7514, 0.2678], ["Ge", 0.3736, 0.1236, 0.223], ["Ge", 0.3736, 0.6236, 0.223], ["Ge", 0.8736, 0.1236, 0.223], ["Ge", 0.8736, 0.6236, 0.223], ["Si", 0.1264, 0.3764, 0.223], ["Si", 0.1264, 0.8764, 0.223], ["Si", 0.6264, 0.3764, 0.223], ["Si", 0.6264, 0.8764, 0.223], ["Si", 0.2486, 0.9986, 0.1792], ["Si", 0.2486, 0.4986, 0.1792], ["Si", 0.7486, 0.9986, 0.1792], ["Si", 0.7486, 0.4986, 0.1792], ["Ge", 0.0014, 0.2514, 0.1792], ["Ge", 0.0014, 0.7514, 0.1792], ["Ge", 0.5014, 0.2514, 0.1792], ["Ge", 0.5014, 0.7514, 0.1792], ["Ge", 0.1264, 0.1236, 0.1344], ["Ge", 0.3736, 0.3764, 0.1344], ["Ge", 0.1264, 0.6236, 0.1344], ["Ge", 0.3736, 0.8764, 0.1344], ["Ge", 0.6264, 0.1236, 0.1344], ["Ge", 0.8736, 0.3764, 0.1344], ["Ge", 0.6264, 0.6236, 0.1344], ["Ge", 0.8736, 0.8764, 0.1344], ["Ge", 0.0007, 0.9993, 0.0871], ["Ge", 0.2594, 0.2473, 0.0895], ["Ge", 0.9997, 0.5001, 0.0863], ["Ge", 0.2495, 0.7564, 0.0901], ["Ge", 0.5106, 0.9958, 0.0865], ["Ge", 0.7554, 0.2498, 0.0866], ["Ge", 0.506, 0.4953, 0.0901], ["Ge", 0.7631, 0.7535, 0.0818], ["Ge", 0.399, 0.1378, 0.0435], ["Ge", 0.3933, 0.6408, 0.0515], ["Ge", 0.8674, 0.1094, 0.0391], ["Ge", 0.8908, 0.6213, 0.0312], ["Si", 0.1324, 0.3712, 0.0475], ["Si", 0.1387, 0.8837, 0.0435], ["Si", 0.6284, 0.3793, 0.0434], ["Si", 0.652, 0.9, 0.0367], ["Si", 0.2556, 0.0238, 0.0061], ["Si", 0.2905, 0.5561, 0.9965], ["Si", 0.6934, 0.0324, 0.9742], ["Si", 0.7302, 0.506, 0.9935], ["Ge", 0.0377, 0.2239, 0.0046], ["Ge", 0.0642, 0.7461, 0.9882], ["Ge", 0.5183, 0.2657, 0.9897], ["Ge", 0.5406, 0.7379, 0.0055], ["O", 0.3223, 0.9855, 0.9615], ["O", 0.9936, 0.8762, 0.7442], ["Sc", 0.7474, 0.2371, 0.564], ["O", 0.7653, 0.7612, 0.9085], ["O", 0.1094, 0.637, 0.7345], ["O", 0.565, 0.1293, 0.7917], ["O", 0.2206, 0.291, 0.702], ["O", 0.3697, 0.6233, 0.5868], ["Sc", 0.2806, 0.9916, 0.7863], ["O", 0.8492, 0.012, 0.6762], ["O", 0.9695, 0.4637, 0.4973], ["Sc", 0.8292, 0.8808, 0.7164], ["O", 0.7342, 0.0039, 0.8388], ["Sc", 0.1305, 0.883, 0.6948], ["O", 0.1071, 0.3734, 0.5899], ["Sc", 0.7498, 0.7543, 0.5651], ["Sc", 0.5243, 0.4522, 0.802], ["O", 0.2426, 0.8552, 0.7452], ["Sc", 0.4425, 0.9141, 0.9155], ["O", 0.2236, 0.4281, 0.772], ["O", 0.5067, 0.7533, 0.6814], ["O", 0.1216, 0.0388, 0.6609], ["O", 0.2847, 0.8394, 0.8856], ["Sc", 0.2556, 0.4977, 0.8285], ["O", 0.3081, 0.925, 0.6652], ["O", 0.6442, 0.6215, 0.9802], ["Sc", 0.1045, 0.1961, 0.8395], ["Sc", 0.4909, 0.4949, 0.5636], ["Sc", 0.9793, 0.3709, 0.6414], ["O", 0.3455, 0.0946, 0.7329], ["Sc", 0.7198, 0.4278, 0.8808], ["O", 0.0364, 0.5822, 0.9029], ["Sc", 0.5142, 0.9748, 0.5569], ["Sc", 0.4792, 0.2418, 0.605], ["O", 0.3583, 0.3757, 0.5878], ["O", 0.9449, 0.2253, 0.6724], ["O", 0.203, 0.6554, 0.9726], ["Sc", 0.8259, 0.1594, 0.7169], ["O", 0.7036, 0.786, 0.7639], ["Sc", 0.008, 0.7413, 0.6001], ["Sc", 0.9576, 0.0845, 0.6343], ["O", 0.7967, 0.0205, 0.7609], ["O", 0.6163, 0.6188, 0.5911], ["O", 0.3725, 0.8703, 0.5813], ["O", 0.434, 0.8935, 0.7922], ["O", 0.001, 0.2971, 0.9538], ["O", 0.8714, 0.617, 0.5872], ["O", 0.1256, 0.9373, 0.8181], ["O", 0.4844, 0.9547, 0.4975], ["Sc", 0.957, 0.6177, 0.695], ["O", 0.2011, 0.6787, 0.8316], ["O", 0.1205, 0.6279, 0.4664], ["O", 0.9384, 0.9029, 0.8729], ["O", 0.8549, 0.4704, 0.6712], ["O", 0.8582, 0.3792, 0.591], ["O", 0.7612, 0.423, 0.9513], ["O", 0.6206, 0.1259, 0.465], ["Sc", 0.2817, 0.1468, 0.9268], ["O", 0.4821, 0.7667, 0.9537], ["O", 0.2658, 0.3168, 0.9282], ["O", 0.611, 0.8542, 0.5868], ["O", 0.4163, 0.5904, 0.8118], ["Sc", 0.6423, 0.6706, 0.7116], ["Sc", 0.3862, 0.7561, 0.8321], ["O", 0.8679, 0.1136, 0.579], ["O", 0.1974, 0.451, 0.0101], ["O", 0.9532, 0.9501, 0.4885], ["O", 0.8893, 0.862, 0.5816], ["Sc", 0.2125, 0.2422, 0.5647], ["O", 0.586, 0.134, 0.5738], ["O", 0.1603, 0.1245, 0.9857], ["O", 0.879, 0.5497, 0.749], ["O", 0.2602, 0.2659, 0.5059], ["Sc", 0.2974, 0.2737, 0.7591], ["Sc", 0.1141, 0.4139, 0.9128], ["Sc", 0.114, 0.9303, 0.8841], ["Sc", 0.4791, 0.4096, 0.6873], ["O", 0.663, 0.1761, 0.9792], ["O", 0.0894, 0.5044, 0.6617], ["Sc", 0.9776, 0.987, 0.5477], ["Sc", 0.7617, 0.4209, 0.7278], ["O", 0.9375, 0.7392, 0.8148], ["Sc", 0.7742, 0.1935, 0.8193], ["O", 0.2693, 0.5275, 0.8946], ["O", 0.128, 0.8567, 0.5728], ["O", 0.7941, 0.5697, 0.8534], ["O", 0.5662, 0.5132, 0.895], ["Sc", 0.9128, 0.6972, 0.879], ["O", 0.2657, 0.1631, 0.8098], ["O", 0.8103, 0.2653, 0.8833], ["O", 0.7682, 0.2744, 0.5044], ["O", 0.0382, 0.7659, 0.6613], ["O", 0.6502, 0.5361, 0.7655], ["O", 0.8205, 0.2849, 0.7671], ["O", 0.1071, 0.0948, 0.5767], ["Sc", 0.2804, 0.1441, 0.6742], ["O", 0.2896, 0.7744, 0.4937], ["O", 0.6262, 0.5067, 0.6806], ["O", 0.5682, 0.9833, 0.7221], ["Sc", 0.8296, 0.241, 0.9434], ["Sc", 0.1977, 0.4908, 0.7124], ["O", 0.521, 0.7947, 0.8719], ["Sc", 0.4071, 0.4267, 0.9127], ["O", 0.395, 0.3638, 0.8424], ["Sc", 0.4923, 0.7461, 0.6143], ["O", 0.4651, 0.3456, 0.7493], ["O", 0.6287, 0.3259, 0.8363], ["Sc", 0.4172, 0.8863, 0.7122], ["O", 0.7633, 0.7711, 0.5044], ["Sc", 0.9829, 0.4894, 0.5568], ["Sc", 0.2369, 0.5021, 0.6127], ["O", 0.3974, 0.5085, 0.968], ["Sc", 0.735, 0.4983, 0.6198], ["O", 0.1151, 0.3664, 0.8538], ["Sc", 0.927, 0.9557, 0.8078], ["O", 0.3374, 0.5061, 0.6726], ["O", 0.6796, 0.2501, 0.7035], ["O", 0.6087, 0.3735, 0.5953], ["O", 0.4541, 0.2345, 0.6693], ["O", 0.3245, 0.1356, 0.6055], ["Sc", 0.7951, 0.6391, 0.7926], ["O", 0.6135, 0.97, 0.9365], ["O", 0.8204, 0.0481, 0.9465], ["Sc", 0.4714, 0.2013, 0.8402], ["O", 0.1136, 0.118, 0.4672], ["Sc", 0.7716, 0.9374, 0.8957], ["Sc", 0.6035, 0.6831, 0.9125], ["Sc", 0.1021, 0.7537, 0.7823], ["Sc", 0.5387, 0.1592, 0.7257], ["O", 0.1408, 0.1017, 0.8921], ["O", 0.1253, 0.6119, 0.5747], ["Sc", 0.1902, 0.6819, 0.9032], ["O", 0.7968, 0.7207, 0.6874], ["O", 0.4204, 0.0949, 0.8881], ["O", 0.4775, 0.47, 0.5031], ["O", 0.9516, 0.1292, 0.8202], ["Sc", 0.2317, 0.9756, 0.6048], ["Sc", 0.2578, 0.7409, 0.552], ["O", 0.0691, 0.8061, 0.9341], ["O", 0.6158, 0.6294, 0.4646], ["Sc", 0.6262, 0.953, 0.7848]]}, "structure_after_r2scan": {"lattice_angstrom": [[11.229, 0.0, 0.0], [0.0, 11.229, 0.0], [0.0, 0.0, 31.335]], "sites_fractional": [["Ge", 0.0094, 0.0117, 0.439], ["Ge", 0.2182, 0.2245, 0.451], ["Ge", 0.0177, 0.5169, 0.4481], ["Ge", 0.2256, 0.7296, 0.4458], ["Ge", 0.5165, 0.0114, 0.4456], ["Ge", 0.721, 0.2324, 0.4506], ["Ge", 0.5119, 0.515, 0.4503], ["Ge", 0.7231, 0.7341, 0.4533], ["Ge", 0.3669, 0.1213, 0.4054], ["Ge", 0.37, 0.6185, 0.4038], ["Ge", 0.864, 0.1286, 0.4024], ["Ge", 0.8679, 0.6247, 0.4069], ["Si", 0.1272, 0.3758, 0.4048], ["Si", 0.127, 0.8736, 0.4003], ["Si", 0.6227, 0.3772, 0.4054], ["Si", 0.6285, 0.8742, 0.4036], ["Si", 0.2501, 0.9977, 0.3581], ["Si", 0.2485, 0.4954, 0.3588], ["Si", 0.7478, 0.9975, 0.3584], ["Si", 0.7479, 0.4977, 0.3603], ["Ge", 0.9989, 0.2535, 0.3595], ["Ge", 0.9961, 0.7482, 0.3592], ["Ge", 0.4974, 0.2509, 0.3605], ["Ge", 0.4992, 0.7497, 0.3599], ["Ge", 0.1264, 0.1236, 0.3136], ["Ge", 0.3736, 0.3764, 0.3136], ["Ge", 0.1264, 0.6236, 0.3136], ["Ge", 0.3736, 0.8764, 0.3136], ["Ge", 0.6264, 0.1236, 0.3136], ["Ge", 0.8736, 0.3764, 0.3136], ["Ge", 0.6264, 0.6236, 0.3136], ["Ge", 0.8736, 0.8764, 0.3136], ["Ge", 0.0014, 0.9986, 0.2678], ["Ge", 0.2486, 0.2514, 0.2678], ["Ge", 0.0014, 0.4986, 0.2678], ["Ge", 0.2486, 0.7514, 0.2678], ["Ge", 0.5014, 0.9986, 0.2678], ["Ge", 0.7486, 0.2514, 0.2678], ["Ge", 0.5014, 0.4986, 0.2678], ["Ge", 0.7486, 0.7514, 0.2678], ["Ge", 0.3736, 0.1236, 0.223], ["Ge", 0.3736, 0.6236, 0.223], ["Ge", 0.8736, 0.1236, 0.223], ["Ge", 0.8736, 0.6236, 0.223], ["Si", 0.1264, 0.3764, 0.223], ["Si", 0.1264, 0.8764, 0.223], ["Si", 0.6264, 0.3764, 0.223], ["Si", 0.6264, 0.8764, 0.223], ["Si", 0.2486, 0.9986, 0.1792], ["Si", 0.2486, 0.4986, 0.1792], ["Si", 0.7486, 0.9986, 0.1792], ["Si", 0.7486, 0.4986, 0.1792], ["Ge", 0.0014, 0.2514, 0.1792], ["Ge", 0.0014, 0.7514, 0.1792], ["Ge", 0.5014, 0.2514, 0.1792], ["Ge", 0.5014, 0.7514, 0.1792], ["Ge", 0.1264, 0.1236, 0.1344], ["Ge", 0.3736, 0.3764, 0.1344], ["Ge", 0.1264, 0.6236, 0.1344], ["Ge", 0.3736, 0.8764, 0.1344], ["Ge", 0.6264, 0.1236, 0.1344], ["Ge", 0.8736, 0.3764, 0.1344], ["Ge", 0.6264, 0.6236, 0.1344], ["Ge", 0.8736, 0.8764, 0.1344], ["Ge", 0.9978, 0.0002, 0.088], ["Ge", 0.2538, 0.2502, 0.0888], ["Ge", 0.9966, 0.4999, 0.0857], ["Ge", 0.2485, 0.7541, 0.0906], ["Ge", 0.5044, 0.9971, 0.0865], ["Ge", 0.7533, 0.2481, 0.0863], ["Ge", 0.5044, 0.4937, 0.09], ["Ge", 0.7581, 0.7528, 0.0811], ["Ge", 0.3839, 0.1312, 0.0426], ["Ge", 0.376, 0.6245, 0.0505], ["Ge", 0.8507, 0.0943, 0.0401], ["Ge", 0.875, 0.6122, 0.0295], ["Si", 0.1184, 0.3634, 0.0455], ["Si", 0.128, 0.8759, 0.045], ["Si", 0.6167, 0.3682, 0.043], ["Si", 0.6346, 0.8905, 0.035], ["Si", 0.2363, 0.0165, 0.0066], ["Si", 0.2676, 0.5464, 0.9943], ["Si", 0.658, 0.0145, 0.9714], ["Si", 0.7088, 0.4938, 0.9914], ["Ge", 0.0136, 0.2125, 0.0063], ["Ge", 0.0418, 0.741, 0.9911], ["Ge", 0.4966, 0.2591, 0.9889], ["Ge", 0.5188, 0.7267, 0.0052], ["O", 0.2933, 0.9734, 0.9607], ["O", 0.939, 0.8491, 0.7392], ["Sc", 0.7029, 0.2151, 0.5583], ["O", 0.715, 0.7304, 0.9033], ["O", 0.0537, 0.6029, 0.7329], ["O", 0.5198, 0.1003, 0.7921], ["O", 0.1662, 0.2559, 0.701], ["O", 0.3208, 0.5991, 0.5845], ["Sc", 0.2222, 0.9626, 0.785], ["O", 0.7584, 0.9717, 0.6751], ["O", 0.9597, 0.4563, 0.4954], ["Sc", 0.7669, 0.8448, 0.717], ["O", 0.6858, 0.9701, 0.8379], ["Sc", 0.0692, 0.8525, 0.6906], ["O", 0.0597, 0.3413, 0.5871], ["Sc", 0.7071, 0.7371, 0.5648], ["Sc", 0.4739, 0.4256, 0.8032], ["O", 0.1873, 0.8311, 0.7412], ["Sc", 0.4024, 0.8935, 0.9144], ["O", 0.1708, 0.3985, 0.7715], ["O", 0.4494, 0.7322, 0.6787], ["O", 0.0369, 0.9767, 0.6456], ["O", 0.2382, 0.8169, 0.8835], ["Sc", 0.2019, 0.472, 0.8277], ["O", 0.2508, 0.9274, 0.6647], ["O", 0.6174, 0.6056, 0.9783], ["Sc", 0.0452, 0.1768, 0.8402], ["Sc", 0.4462, 0.4737, 0.5613], ["Sc", 0.925, 0.3235, 0.6383], ["O", 0.3004, 0.0686, 0.733], ["Sc", 0.6807, 0.3994, 0.8801], ["O", 0.9931, 0.5668, 0.9036], ["Sc", 0.4638, 0.9518, 0.5535], ["Sc", 0.4318, 0.2186, 0.6021], ["O", 0.3134, 0.3544, 0.586], ["O", 0.8798, 0.1735, 0.6661], ["O", 0.1756, 0.6462, 0.973], ["Sc", 0.7683, 0.1238, 0.714], ["O", 0.6448, 0.7541, 0.7614], ["Sc", 0.9623, 0.7155, 0.5982], ["Sc", 0.8651, 0.0174, 0.6289], ["O", 0.7447, 0.9877, 0.7608], ["O", 0.5694, 0.5961, 0.5902], ["O", 0.3213, 0.8455, 0.5805], ["O", 0.3781, 0.8658, 0.7911], ["O", 0.9701, 0.2774, 0.954], ["O", 0.8242, 0.5952, 0.5851], ["O", 0.0716, 0.8995, 0.8154], ["O", 0.4677, 0.9476, 0.4932], ["Sc", 0.9041, 0.5782, 0.6923], ["O", 0.1491, 0.652, 0.8295], ["O", 0.1176, 0.6279, 0.4695], ["O", 0.8932, 0.8655, 0.8714], ["O", 0.8011, 0.429, 0.669], ["O", 0.809, 0.3532, 0.5885], ["O", 0.7342, 0.4102, 0.9484], ["O", 0.6145, 0.1226, 0.4657], ["Sc", 0.2357, 0.1235, 0.9242], ["O", 0.4516, 0.7544, 0.9544], ["O", 0.2289, 0.2943, 0.9259], ["O", 0.562, 0.8309, 0.5828], ["O", 0.3643, 0.5615, 0.811], ["Sc", 0.5828, 0.6402, 0.7092], ["Sc", 0.3352, 0.7293, 0.8319], ["O", 0.8219, 0.0883, 0.5719], ["O", 0.1774, 0.435, 0.0042], ["O", 0.9402, 0.94, 0.4817], ["O", 0.8438, 0.8498, 0.5878], ["Sc", 0.1697, 0.2175, 0.558], ["O", 0.5369, 0.1107, 0.5706], ["O", 0.1375, 0.1145, 0.9863], ["O", 0.8263, 0.5136, 0.7467], ["O", 0.2504, 0.2575, 0.5045], ["Sc", 0.2412, 0.2425, 0.7586], ["Sc", 0.0755, 0.3958, 0.9146], ["Sc", 0.0667, 0.9047, 0.8827], ["Sc", 0.425, 0.3795, 0.688], ["O", 0.6352, 0.1596, 0.9763], ["O", 0.0328, 0.4607, 0.6607], ["Sc", 0.9391, 0.9598, 0.5418], ["Sc", 0.7075, 0.387, 0.7256], ["O", 0.8822, 0.7134, 0.8094], ["Sc", 0.7273, 0.1607, 0.8174], ["O", 0.2246, 0.5068, 0.8936], ["O", 0.0776, 0.8256, 0.5663], ["O", 0.7553, 0.5343, 0.8491], ["O", 0.5239, 0.4866, 0.8891], ["Sc", 0.8635, 0.666, 0.8745], ["O", 0.188, 0.1325, 0.8053], ["O", 0.7735, 0.2388, 0.8824], ["O", 0.7523, 0.2765, 0.5032], ["O", 0.9921, 0.7207, 0.6594], ["O", 0.5963, 0.5047, 0.7634], ["O", 0.7701, 0.2498, 0.7645], ["O", 0.0779, 0.064, 0.56], ["Sc", 0.2433, 0.1175, 0.6713], ["O", 0.2813, 0.7718, 0.4955], ["O", 0.5711, 0.4769, 0.6786], ["O", 0.5149, 0.956, 0.7228], ["Sc", 0.7997, 0.2173, 0.9426], ["Sc", 0.1416, 0.4555, 0.7112], ["O", 0.4712, 0.7662, 0.871], ["Sc", 0.3652, 0.4057, 0.911], ["O", 0.3473, 0.3324, 0.841], ["Sc", 0.4421, 0.7229, 0.6113], ["O", 0.4125, 0.315, 0.7495], ["O", 0.5857, 0.2945, 0.8366], ["Sc", 0.3604, 0.8671, 0.7107], ["O", 0.7561, 0.7731, 0.5066], ["Sc", 0.9386, 0.4621, 0.5553], ["Sc", 0.1876, 0.4712, 0.6112], ["O", 0.3692, 0.5084, 0.9615], ["Sc", 0.6856, 0.4708, 0.6178], ["O", 0.0667, 0.3469, 0.8556], ["Sc", 0.8774, 0.922, 0.8062], ["O", 0.2825, 0.4738, 0.672], ["O", 0.6238, 0.2219, 0.7027], ["O", 0.5628, 0.3493, 0.5916], ["O", 0.4044, 0.2068, 0.6674], ["O", 0.2721, 0.1159, 0.6033], ["Sc", 0.7426, 0.6055, 0.7893], ["O", 0.5746, 0.9553, 0.9338], ["O", 0.785, 0.0241, 0.944], ["Sc", 0.4396, 0.1783, 0.8418], ["O", 0.1026, 0.1209, 0.463], ["Sc", 0.7289, 0.9084, 0.8947], ["Sc", 0.5542, 0.6546, 0.9123], ["Sc", 0.0507, 0.7238, 0.7794], ["Sc", 0.4854, 0.1319, 0.7274], ["O", 0.0929, 0.0762, 0.8904], ["O", 0.0775, 0.582, 0.5744], ["Sc", 0.1459, 0.6622, 0.9047], ["O", 0.7412, 0.6836, 0.6862], ["O", 0.374, 0.0686, 0.8855], ["O", 0.4579, 0.4673, 0.5003], ["O", 0.9003, 0.096, 0.8196], ["Sc", 0.1747, 0.9533, 0.5991], ["Sc", 0.2102, 0.7117, 0.5472], ["O", 0.0379, 0.7961, 0.9369], ["O", 0.6125, 0.6271, 0.4673], ["Sc", 0.5715, 0.9212, 0.785]]}, "definitions": "The barrier for holes is the channel's valence edge less the insulator's, and that for electrons is the insulator's conduction edge less the channel's. By our own rule, the glass's valence edge passes over one filled level for every 20 anions, which in oxides usually puts it 0.2 to 0.7 eV under the highest, and with nitrogen can put it further. Its conduction edge passes over up to as many empty levels that are spread over fewer than ten atoms.", "run_times": ["r²SCAN and HSE06 on the channel's crystal in our DFT code (8 atoms): 227 s on 16 vCPUs (AMD EPYC).", "melt, quench and vibrations of the glass with PET-MAD, 6 runs (105 atoms): 959 to 2,937 s each on 4 vCPUs (AMD EPYC, Intel Xeon).", "r²SCAN relaxation of the glass in our DFT code, 6 runs (105 atoms): 75 to 466 s each on 16 vCPUs (AMD EPYC, Intel Xeon).", "levels of the glass in our DFT code, once with HSE06 and twice with dielectric-dependent PBE0, 6 runs (105 atoms): 253 to 497 s each on 16 vCPUs (AMD EPYC).", "melt and quench of the insulator on the channel with PET-MAD, 10 runs (229 atoms): 1,100 to 5,242 s each on 16 vCPUs (AMD EPYC).", "r²SCAN relaxation of the stack in our DFT code, 10 runs (229 atoms): 213 to 710 s each on 16 vCPUs (AMD EPYC, Intel Xeon)."]}